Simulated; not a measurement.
{"formula": "CaSc2S3", "space_group": "P-3m1", "property": "surface energy and work function", "of": {"face": "(1 0 -1 1)", "termination": "half a plane of Ca, with S at 0.46 Å beneath it as cut"}, "method": {"name": "r²SCAN on a slab", "program": "dft", "known_error": "In our r²SCAN tests, work functions were 0.2 eV too low on average and up to 0.7 (37 faces of 16 crystals), and five elements' mean surface energies within 21% of measurement; compounds' are untested."}, "notes": ["The surface stress is rough: in our test on one face of a metal, it went from 0.8 to 1.9 N/m with the mesh and the thickness.", "The cut leaves half of one plane on each side, and a face that ends in a whole plane can have very different values.", "The cut breaks 10.7 Sc–S (2.58 to 2.68 Å) and 8.0 Ca–S (2.78 Å) bonds per nm², for the two new faces together.", "The slab is bare and stoichiometric. A learned potential (PET-OMat) chose its cut and starting positions, from which r²SCAN relaxed it. A reconstruction may have been missed, and no other thickness was tried."], "structure": {"cell": {"a": 3.786, "c": 9.287}, "sites": [["Ca", "1a", 0, 0, 0], ["Sc", "2d", "1/3", "2/3", 0.3515], ["S", "1b", 0, 0, 0.5], ["S", "2d", "1/3", "2/3", 0.8157]], "relaxed_in": "r²SCAN", "starting_structure": "a calculated one from the Open Quantum Materials Database", "slab": {"atoms": 60, "thickness_A": 15.5, "surface_cell": {"a": 7.57, "b": 10.03, "gamma": 79.1}}}, "values": {"surface_energy_J_per_m2": 0.91, "work_function_eV": 1.87, "tensile_surface_stress_averaged_over_directions_N_per_m": 0.8, "outer_atoms_move_out_from_slab_middle_A": {"Ca": 0.03}}, "ground_state": {"method": "r²SCAN", "program": "dft", "energy_above_hull_meV_per_atom": 26, "magnetic_order": "none"}, "notes_on_the_results": {"notes": ["Another cut of this face gives 0.9 J/m², as the mean of its two sides."]}, "run_times": {"this_property": ["The learned potential PET-OMat, first guess at the structure, which DFT may not use (6 atoms): 8 s on 4 vCPUs (Intel Xeon).", "The learned potential PET-OMat, screening and relaxations of candidate slabs, 3 runs (at most 112 atoms): from 28 s (1 face) to 2.4 min (14 faces) on 16 vCPUs (AMD EPYC), summing to 3.8 min.", "r²SCAN relaxation in a fixed cell, 4 runs (cell with vacuum): from 26 s (24 atoms, 60 k-points, 4 steps) to 2.2 min (60 atoms, 20 k-points, 6 steps) on 16 vCPUs, summing to 4.3 min.", "r²SCAN single point, 6 runs: from 13 s (12 atoms, 945 k-points) to 97 s (60 atoms, 48 k-points, cell with vacuum) on 16 vCPUs, summing to 5.0 min.", "r²SCAN single point, 2 runs (6 atoms): 98 s (1,875 k-points) and 1.7 min (1,890 k-points) on 4 vCPUs (Intel Xeon).", "Together these used 3.7 vCPU-hours.", "These runs were for 4 cuts of its faces together."]}}